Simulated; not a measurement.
{"formula": "Sn5GeCl12", "space_group": "C2/m", "property": "Mössbauer parameters", "of": {"nucleus": "119Sn"}, "method": {"name": "r²SCAN+rVV10", "program": "dft", "known_error": "In our tests its isomer shifts missed 27 measured ones by 0.12 mm/s on average, and its splittings were typically a quarter off, and too large for tin(II)."}, "notes": ["The parameters are for atoms at rest. Velocities are for the γ ray of 23.87 keV. The splitting has the sign of eQVzz, for the excited level's tabulated quadrupole moment Q of −132 mb (Stone, IAEA, INDC(NDS)-0833, 2021). A site's number counts its element's sites in the structure's order.", "The isomer shift is against CaSnO₃ or SnO₂, from the density at the nucleus by a straight line that is fitted to the measured shifts of 27 sites. How well it ranks similar crystals hasn't been tested.", "Spin–orbit coupling is left out, which can move the gradients at and beside Sn. In our tests it moved some heavy elements' by next to nothing, and Bi's in Bi₂Se₃ by over half.", "The remaining notes are on the crystal's structure and ground state.", "The gap of a halide in r²SCAN+rVV10 is typically 25 to 35% too narrow, by our tests."], "structure": {"cell": {"a": 7.258, "b": 12.571, "c": 11.57, "beta": 102.08}, "sites": [["Sn", "2a", 0, 0, 0], ["Sn", "4g", 0, 0.3329, 0], ["Sn", "4h", 0, 0.1667, 0.5], ["Ge", "2d", 0, 0.5, 0.5], ["Cl", "4i", 0.2261, 0, 0.6257], ["Cl", "4i", 0.3797, 0, 0.1301], ["Cl", "8j", 0.2, 0.3423, 0.6264], ["Cl", "8j", 0.1231, 0.1651, 0.8646]], "relaxed_in": "r²SCAN+rVV10", "starting_structure": "a calculated one from the Alexandria database"}, "values": {"sites": {"Sn1": {"isomer_shift_mm_per_s": 4.42, "quadrupole_splitting_mm_per_s": -0.28, "Vzz_1e21_V_per_m2": 3.41, "asymmetry": 0.09, "Vzz_axis": "at 55° to its shortest bond (to Cl)"}, "Sn2": {"isomer_shift_mm_per_s": 4.41, "quadrupole_splitting_mm_per_s": -0.29, "Vzz_1e21_V_per_m2": 3.45, "asymmetry": 0.06, "Vzz_axis": "at 57° to its shortest bond (to Cl)"}, "Sn3": {"isomer_shift_mm_per_s": 4.4, "quadrupole_splitting_mm_per_s": -0.4, "Vzz_1e21_V_per_m2": 4.77, "asymmetry": 0.01, "Vzz_axis": "at 60° to its shortest bond (to Cl)"}}, "mean_isomer_shift_mm_per_s": 4.41}, "ground_state": {"method": "r²SCAN+rVV10", "program": "dft", "energy_above_hull_meV_per_atom": 101, "magnetic_order": "none"}, "notes_on_the_results": {"notes": ["By Löwdin's projections, Sn1's valence shell holds 1.98 s and 1.29 p electrons, of which the p orbital along the axis of Vzz holds 0.40 electrons, and the two across it 0.45 each on average; Sn2's valence shell holds 1.98 s and 1.29 p electrons, of which the p orbital along the axis of Vzz holds 0.40 electrons, and the two across it 0.45 each on average; Sn3's valence shell holds 1.98 s and 1.27 p electrons, of which the p orbital along the axis of Vzz holds 0.38 electrons, and the two across it 0.44 each on average. These counts move charge from anions to cations, so they compare only between sites with like neighbours, and to about 0.03 electron. In our tests an imbalance of under 0.2 electron followed the gradient poorly. In a few test crystals an s electron was worth about +3.6 mm/s of shift, and a p electron −0.4."]}, "run_times": {"this_property": ["r²SCAN+rVV10 single point with electric field gradients (18 atoms, 75 k-points): 23 s on 16 vCPUs (Intel Xeon).", "r²SCAN+rVV10 single point (18 atoms, 75 k-points): 18 s on 16 vCPUs (Intel Xeon).", "Together these used 11 vCPU-minutes."]}}